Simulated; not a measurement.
{"formula": "CsI2", "space_group": "C2/m", "property": "band gap", "method": {"name": "HSE06, without phonons or spin–orbit coupling, but for the values that name the coupling", "program": "dft", "known_error": "In our tests on 150 semiconductors to which it gave 1 to 4 eV, HSE06 missed the measured gap by 0.3 eV on average, and was up to about 1 eV too narrow in ionic ones."}, "notes": ["HSE06's band edges were sought on its k-mesh, at points where the ground state's bands lie at or near their edges, and where its own levels pointed to a narrower gap. So a place that symmetry doesn't fix is usually taken from those bands, and is only rough.", "The change that spin–orbit coupling makes to the gap is from HSE06 made self-consistent with it.", "In our tests on 16 gaps under 4 eV, HSE06 with the coupling was 0.2 eV narrower than measured on average, and it can be 1 eV narrower in an ionic crystal.", "Coordinates of k are in the reciprocal axes of the conventional cell."], "values": {"band_gap_eV": 1.99, "gap_type": "indirect", "valence_top_at": "near k = (0, 0.68, 0.5)", "conduction_bottom_at": "zone-boundary point k = (0, 0, 0.5)", "least_direct_gap_eV": 2.03, "least_direct_gap_at": "near k = (0, 0.38, 0.49)", "band_gap_with_spin_orbit_eV": 1.92, "gap_type_with_spin_orbit": "indirect, but nearly direct", "least_direct_gap_with_spin_orbit_eV": 1.94}, "structure": {"cell": {"a": 9.924, "b": 7.042, "c": 9.447, "beta": 90.44}, "sites": [["Cs", "4i", 0.2244, 0, 0.2346], ["I", "4i", 0.1512, 0, 0.8373], ["I", "4i", 0.3946, 0, 0.6056]], "relaxed_in": "r²SCAN+rVV10", "starting_structure": "a calculated one from the Alexandria database"}, "ground_state": {"method": "r²SCAN+rVV10", "program": "dft", "energy_above_hull_meV_per_atom": 51, "band_gap_eV": 1.64, "band_gap_with_spin_orbit_eV": 1.57, "magnetic_order": "none"}, "run_times": {"this_property": ["HSE06 single point with band energies, 2 runs (6 atoms): 13 s (16 k-points, bands at 4 k-points) and 27 s (36 k-points, bands at 6 k-points) on 16 vCPUs (Intel Xeon).", "HSE06+SOC single point with band energies (6 atoms, 16 k-points, bands at 4 k-points): 1.9 min on 16 vCPUs (Intel Xeon).", "Together these used 42 vCPU-minutes."]}}